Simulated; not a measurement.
{"formula": "LaScHfIr2", "space_group": "I-4m2", "property": "plasma frequency and Fermi velocity", "method": {"name": "r²SCAN", "program": "The DFT code and BoltzTraP2 26.3.1", "known_error": "In our tests on 28 metals, its plasma frequencies missed the measured ones by 13% in the median and were mostly too high, most of all in the magnets Fe and FeSn, at 1.7 and 2.6 times the measured."}, "notes": ["BoltzTraP2 interpolated the bands from 444 irreducible k-points. The sums over the Fermi surface are at 300 K, without spin–orbit coupling. The plasma frequency is Drude's, unscreened. All electrons are taken to have one mean free path λ, which isn't calculated. Correlations that make electrons heavier are left out."], "values": {"plasma_frequency_eV": 2.65, "rms_fermi_velocity_1e5_m_per_s": 2.9, "resistivity_times_mean_free_path_1e-16_ohm_m2": 21.9, "lowest_plasma_frequency_eV": 2.31, "highest_plasma_frequency_eV": 2.81, "resistivity_times_mean_free_path_along_best_axis_1e-16_ohm_m2": 19.5, "resistivity_times_mean_free_path_along_worst_axis_1e-16_ohm_m2": 29.5}, "structure": {"cell": {"a": 4.393, "c": 11.513}, "sites": [["La", "2a", 0, 0, 0], ["Sc", "2c", 0, 0.5, 0.25], ["Hf", "2d", 0, 0.5, 0.75], ["Ir", "4e", 0, 0, 0.3847]], "relaxed_in": "r²SCAN", "starting_structure": "a calculated one from the Alexandria database"}, "ground_state": {"method": "r²SCAN", "program": "dft", "energy_above_hull_meV_per_atom": 46, "magnetic_order": "none"}, "notes_on_the_results": {"notes": ["The plasma frequency is 2.81 eV in the ab plane and 2.31 along c, with a root mean square of 2.65. On their own k-mesh, these sums have 0.71 states per eV and atom at the Fermi level.", "The resistivity times λ is 19.5 × 10⁻¹⁶ Ω m² in the ab plane and 29.5 along c, with a harmonic mean of 21.9."]}, "run_times": {"this_property": ["r²SCAN single point with band energies, 4 runs (5 atoms, 400 k-points): from 16 s (bands at 87 k-points) to 39 s (bands at 320 k-points) on 4 vCPUs (AMD EPYC), summing to 1.9 min.", "r²SCAN single point with band energies (5 atoms, 400 k-points, bands at 444 k-points): 13 s on 16 vCPUs (AMD EPYC).", "BoltzTraP2, band interpolation and Boltzmann transport, 3 runs (5 atoms, 5 bands): from 3 s (444 irreducible k-points) to 6 s (180 irreducible k-points) on 4 vCPUs (AMD EPYC), summing to 14 s.", "Together these used 12 vCPU-minutes."]}}